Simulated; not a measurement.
{"formula": "La8Co3Pt2", "space_group": "C2/m", "property": "electric field gradients and quadrupole couplings", "method": {"name": "r²SCAN", "program": "dft", "known_error": "These runs use's own PAW data, which differ from the ground state's."}, "notes": ["The gradients are for atoms at rest. Vzz is the tensor's principal value of largest size. A coupling is the size of eQVzz/h, for the isotope's tabulated quadrupole moment Q (Stone, IAEA, INDC(NDS)-0833, 2021). A site's number counts its element's sites in the structure's order.", "Spin–orbit coupling is left out, which can move the gradients at and beside Pt. In our tests it moved some heavy elements' by next to nothing, and Bi's in Bi₂Se₃ by over half.", "We haven't compared a gradient at Pt with measurement, so the known error doesn't cover it.", "The remaining notes are on the crystal's structure and ground state.", "r²SCAN puts the magnetic metals Cr, Fe and Co too low in energy beside many of their compounds, so one that has been made can seem unstable, most of all where that element is among its competing phases."], "values": {"sites": {"La1": {"Vzz_1e21_V_per_m2": -8.89, "asymmetry": 0.38, "isotope": "139La", "quadrupole_coupling_size_MHz": 44.3, "highest_NQR_line_MHz": 9.35}, "La2": {"Vzz_1e21_V_per_m2": -6.79, "asymmetry": 0.11, "isotope": "139La", "quadrupole_coupling_size_MHz": 33.8, "highest_NQR_line_MHz": 7.24}, "La3": {"Vzz_1e21_V_per_m2": 6.85, "asymmetry": 0.5, "isotope": "139La", "quadrupole_coupling_size_MHz": 34.1, "highest_NQR_line_MHz": 7.12}, "Co1": {"Vzz_1e21_V_per_m2": -1.94, "asymmetry": 0.58, "isotope": "59Co", "quadrupole_coupling_size_MHz": 19.7, "highest_NQR_line_MHz": 4.08}, "Co2": {"Vzz_1e21_V_per_m2": -2.11, "asymmetry": 0.77, "isotope": "59Co", "quadrupole_coupling_size_MHz": 21.4, "highest_NQR_line_MHz": 4.3}, "Pt": {"Vzz_1e21_V_per_m2": -8.13, "asymmetry": 0.75, "Vzz_axis": "at 61° to its shortest bond (to La)"}}}, "structure": {"cell": {"a": 14.937, "b": 7.99, "c": 6.884, "beta": 107.93}, "sites": [["La", "4i", 0.1103, 0, 0.414], ["La", "4i", 0.3945, 0, 0.5832], ["La", "8j", 0.1169, 0.2343, 0.9078], ["Co", "2a", 0, 0, 0], ["Co", "4h", 0, 0.2573, 0.5], ["Pt", "4i", 0.2604, 0, 0.8332]], "relaxed_in": "r²SCAN", "starting_structure": "a calculated one from the Alexandria database"}, "ground_state": {"method": "r²SCAN", "program": "dft", "energy_above_hull_meV_per_atom": 139, "magnetic_order": "none"}, "notes_on_the_results": {"notes": ["By Löwdin's projections in the DFT code, Pt's d orbitals hold 9.03 electrons, and dxy + dx²−y² − (dxz + dyz)/2 − dz² is −0.02, with z along the axis of Vzz. These counts move charge from anions to cations, so they compare only between sites with like neighbours, and to about 0.03 electron. A positive imbalance makes Vzz more positive, but uneven p orbitals, which aren't counted, often outweigh it.", "The gradient at Pt is what is left of large parts that cancel.", "At La1, La2, La3, Co1 and Co2, a coarser mesh of k-points may change the gradient by up to a quarter, or by 0.04 × 10²¹ V/m² where it is small."]}, "run_times": {"this_property": ["r²SCAN single point with electric field gradients (13 atoms, 512 k-points): 66 s on 16 vCPUs (Intel Xeon).", "r²SCAN single point with electric field gradients on a coarser k-mesh as a check (13 atoms, 245 k-points): 5.0 min on 4 vCPUs (Intel Xeon).", "r²SCAN single point (13 atoms, 245 k-points): 50 s on 16 vCPUs (Intel Xeon).", "Together these used 51 vCPU-minutes."]}}